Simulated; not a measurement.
{"step": "SiF3N(CH3)2* → N(CH3)2* + SiF3*", "face": "tetragonal MoSi₂(110)", "about": "Part of a network of reactions for the thermal atomic layer deposition of MoSi2 on itself. The slab was cut from the crystal at rev-vdW-DF2's lattice (a = 3.215, c = 7.867 Å), and is 6.8 Å thick, with its lowest 50% of atoms held and Mo and Si outermost. In rev-vdW-DF2 its surface energy is 8% above that of the lowest face that was tried, (112), at chemical potentials midway between those of the film's equilibria with its two neighbouring solids. In rev-vdW-DF2's tests of this slab with Cl, CO and an adatom, a finer k-mesh than the energies' moved an energy of adsorption by up to 0.005 eV (0.2%), a wider cell (where the site was the same) by 0.007 eV (0.3%), and more held layers by 0.04 eV (2.1%), where the percentages are of those energies' mean size. The film is taken to be this form of the crystal, though it may grow in another, or be amorphous.", "method": "Plane-wave PAW DFT in our DFT code. rev-vdW-DF2 made the structures and vibrations, from starts that learned potentials proposed, and r²SCAN+rVV10, optB88-vdW and RPBE are single points on those structures. optB88-vdW is close kin to rev-vdW-DF2, so their agreement shows little, and RPBE has no dispersion, so it binds large fragments too weakly. A star marks what is adsorbed. Each fragment is alone in its cell on a clean face, where a film that grows is crowded and rough. Energies are electronic, with no zero-point energy unless they say so. The slab is Mo28Si56, with its lowest 42 atoms held, in a cell of 1.25 nm² by 25 Å, with a dipole correction. Its k-mesh is 2×2 shifted for structures and 3×3 for energies, which are extrapolated from a Gaussian smearing of 0.2 eV. Each energy had a search for lower electronic states. rev-vdW-DF2's also tested for a magnet, and the other methods have spin only where it found one. Wavenumbers are with the slab held still, so by the reduced mass the stretch of a bond to one of its atoms is too low, by up to about half where that atom is much the lighter. Reactants and products are each at their lowest found, and apart, from runs that aren't among those timed here. For a metal complex that any cycle doses, a whole silane, H2, O2, O3 and N2O, that is only among the forms in which it lands from the gas. Free molecules and solids were relaxed in rev-vdW-DF2 too, in cells and meshes of their own, and each method has one cutoff for them and the slab. Atoms count as bonded within 1.22 times the sum of their covalent radii plus 0.1 Å, and hollows of different stacking aren't told apart.", "search": "The learned potential PET-MAD began 18 scans and 40 guesses with the bonds half made, and refined the lowest, which it also tried at 24 other places. Another learned potential climbed from 32 copies of the lowest tops. DFT tried 3 of the lowest paths, and a lower one may exist. Moves between sites and conformers are taken to be faster than the step. One calculator jumped between all these structures, which is the likely cause of any warning on its trajectory's energy.", "known_errors": ["Against 15 barriers of small molecules on Ru, Rh, Ir and NiAl, derived from measurements (three are those of functionals that match molecular beams, one of them RPBE), the mean absolute error was 0.41 eV (46% of the mean size) in rev-vdW-DF2, 0.50 (55%) in r²SCAN+rVV10, 0.35 (39%) in optB88-vdW and 0.16 (18%) in RPBE. On average rev-vdW-DF2 put the 7 from the gas 0.56 eV (77%) too low, the 5 splittings on the surface 0.29 eV (31%) too low and the 3 recombinations 0.28 eV (22%) too high. In rev-vdW-DF2, 29 differences between them of over 0.2 eV (0.87 on average) were 58% off, and 86% had the right sign. So rev-vdW-DF2 missed our pass mark (0.2 eV and 25%, with differences under 50% off and 85% right in sign). RPBE met it. Trends between faces are barely tested. No measured case had a halogen, a precursor or a large ligand, or was on Mo or a silicide.", "A random 162 steps were searched again on PET-MAD alone, about three times as hard and from another seed. In rev-vdW-DF2 its top was over 0.1 eV lower (about 14% of a typical barrier) in 24, and that much higher in 11. Only 10 of the lower ones were converged saddles that lead to the products, and those were at most 0.5 eV lower.", "As a test of the program alone, VASP made r²SCAN+rVV10 single points on the same structures for 1099 steps of smaller fragments without spin. Its barriers differed from our DFT code's by a mean 0.004 eV (0.6% of their mean size), and by at most 0.03."], "outcome": "The top is a saddle that was converged on DFT's forces, with a negative curvature along its mode. DFT relaxations from its two sides gave the structures before and after it. Those could stop at 0.05 eV/Å, so either may be a shelf and no true minimum. It's the highest point of a path of several stages, not all of which DFT followed. The reactants are still whole on both sides of this saddle, so it only changes how they're bound. ", "top_above_the_reactants_eV": {"rev-vdW-DF2": 0.39, "r²SCAN+rVV10": 0.43, "optB88-vdW": 0.43, "RPBE": 0.6, "range": "0.21 eV, 45% of their mean size (0.04 eV without RPBE)"}, "top_above_the_free_molecule_eV": {"rev-vdW-DF2": -0.35, "r²SCAN+rVV10": -0.42, "optB88-vdW": -0.39, "RPBE": 1.0, "range": "1.42 eV, 263% of their mean size (0.07 eV without RPBE)", "signs": "differ, but only by RPBE's"}, "reaction_energy_eV": {"rev-vdW-DF2": -0.51, "r²SCAN+rVV10": -0.27, "optB88-vdW": -0.47, "RPBE": -0.62, "range": "0.35 eV, 75% of their mean size (0.24 eV without RPBE)", "signs": "agree"}, "rates": {"about": "By transition-state theory, at kT/h over the highest in free energy of the top and the two sides, with no tunnelling, diffusion or count of equivalent paths. Where two fragments meet, a constant is per site, and is to be multiplied by both coverages. The adsorbate's atoms vibrate harmonically on a rigid slab, with imaginary modes and those under 50 cm⁻¹ raised to that, which understates the entropy of what is loosely bound.", "°C": [200, 300, 400], "forward": {"rev-vdW-DF2_zero_point_change_to_the_top_eV": -0.02, "rev-vdW-DF2_prefactor_over_the_top_at_300_°C_per_s": "9.3e+11", "log10_rate_constant_per_s": {"rev-vdW-DF2": [8.0, 8.7, 9.2], "r²SCAN+rVV10": [7.6, 8.4, 8.9], "optB88-vdW": [7.6, 8.4, 8.9], "RPBE": [5.8, 6.9, 7.6], "range": [2.2, 1.8, 1.6], "range_without_RPBE": [0.4, 0.3, 0.3]}}, "backward": {"rev-vdW-DF2_zero_point_change_to_the_top_eV": 0.08, "rev-vdW-DF2_prefactor_over_the_top_at_300_°C_per_s": "3.2e+10", "log10_rate_constant_per_s": {"rev-vdW-DF2": [0.2, 1.9, 3.1], "r²SCAN+rVV10": [2.3, 3.7, 4.6], "optB88-vdW": [0.2, 1.9, 3.1], "RPBE": [-3.2, -0.9, 0.8], "range": [5.5, 4.6, 3.8], "range_without_RPBE": [2.1, 1.8, 1.5]}}, "from_the_gas": {"about": "Of an ideal gas that is trapped at every collision, and then either leaves or takes this step, on 15 sites a nm².", "collisions_per_site_and_s_at_10_Pa": [7100.0, 6500.0, 6000.0], "log10_chance_per_collision": {"rev-vdW-DF2": [-2.8, -3.3, -3.6], "r²SCAN+rVV10": [-2.0, -2.7, -3.1], "optB88-vdW": [-2.3, -2.9, -3.3], "RPBE": [-17.2, -15.2, -13.7], "range": [15.2, 12.5, 10.6], "range_without_RPBE": [0.8, 0.6, 0.5]}}}, "in_rev-vdW-DF2": {"apart": {"SiF3N(CH3)2*": "N to 1 Mo", "N(CH3)2*": "N to 1 Mo", "SiF3*": "Si to 1 Mo"}, "along_the_path": {"before": {"eV_against_the_top_on_the_structures_mesh": -0.41, "parting_N5–Si10_Å": 1.75, "bonded": "N to 1 Mo"}, "top": {"eV_against_the_top_on_the_structures_mesh": 0.0, "parting_N5–Si10_Å": 1.82, "bonded": "N to 1 Mo; Si to 1 Mo and 1 Si; F to 1 Mo"}, "after": {"eV_against_the_top_on_the_structures_mesh": -0.25, "parting_N5–Si10_Å": 1.88, "bonded": "N to 1 Mo; Si to 1 Mo and 2 Si; F to 1 Mo"}}, "at_the_top": {"bonds_to_the_slab_Å": {"N5–Mo(s)": [2.36], "Si10–Si(s)": [2.92], "Si10–Mo(s)": [3.17], "F12–Mo(s)": [2.53]}, "own_bonds_Å": {"C1–N5": 1.49, "N5–C6": 1.49, "N5–Si10": 1.82, "Si10–F11": 1.62, "Si10–F12": 1.67, "Si10–F13": 1.6}, "bader_charge_e": -0.3, "bader_charges_e": {"C1": 0.29, "N5": -1.38, "C6": 0.28, "Si10": 2.97, "F11": -0.84, "F12": -0.87, "F13": -0.86}, "work_function_eV": {"clean": 4.45, "with_it": 4.37}, "d_band_centre_of_the_bonded_atoms_when_clean_eV": -0.11, "largest_move_of_a_slab_atom_Å": 0.18, "wavenumbers_cm-1": "86i 53 55 68 93 173 182 215 249 256 279 296 316 335 353 424 477 577 710 777 859 870 990 1074 1088 1137 1198 1382 1409 1422 1433 1441 1449 2917 2922 2985 2996 3003 3035", "structure_Å": "C1 0.00 0.00 3.00; H2 -0.45 -0.96 2.71; H3 -0.64 0.81 2.62; H4 0.05 0.07 4.10; N5 1.36 0.09 2.40; C6 2.21 -0.94 3.08; H7 1.77 -1.93 2.90; H8 3.23 -0.92 2.69; H9 2.23 -0.75 4.17; Si10 2.08 1.75 2.61; F11 1.53 2.00 4.11; F12 1.95 3.36 2.22; F13 3.66 1.53 2.83; Mo(s) 1.38 0.03 0.04; Si(s) 3.13 1.92 -0.11; Mo(s) 2.21 4.38 -0.09"}}, "notes": ["SiF3N(CH3)2* is taken as it lands from the gas, with no full bond from its Si to the slab. A form with one may be much lower, and may be the one in which it lands on another face.", "In RPBE the reactant lies above the free molecule at this structure, so that method's rates here mean little."], "run_times": ["a search for a fragment's poses with the learned potential PET-MAD (97 atoms): 933 s on 16 vCPUs (Intel Xeon).", "a search for a step's saddles with the learned potential PET-MAD (97 atoms): 2,501 s on 16 vCPUs (Intel Xeon).", "rev-vdW-DF2 search for a saddle and its ends in our DFT code, with the learned potential PET-MAD choosing the steps (97 atoms): 3,814 s on 16 vCPUs (AMD EPYC).", "rev-vdW-DF2 relaxation of a slab in our DFT code (84 atoms): 23 s on 16 vCPUs (AMD EPYC).", "rev-vdW-DF2 single point on a slab in our DFT code, with a search for lower electronic states, 3 runs (84 to 97 atoms): 23 to 343 s each on 16 vCPUs (AMD EPYC).", "r²SCAN+rVV10 single point on a slab in our DFT code, with a search for lower electronic states, 2 runs (84 to 97 atoms): 89 to 387 s each on 16 vCPUs (AMD EPYC, Intel Xeon).", "optB88-vdW single point on a slab in our DFT code, with a search for lower electronic states, 2 runs (84 to 97 atoms): 34 to 148 s each on 16 vCPUs (AMD EPYC, Intel Xeon).", "RPBE single point on a slab in our DFT code, with a search for lower electronic states, 2 runs (84 to 97 atoms): 37 to 50 s each on 16 vCPUs (AMD EPYC).", "searches for saddles and their ends with a learned potential, and not DFT (97 atoms): 15 s on one shared H100.", "rev-vdW-DF2 force constants of an adsorbate by finite differences in our DFT code, 3 runs (97 atoms): 233 to 696 s each on 16 vCPUs (AMD EPYC, Intel Xeon)."]}